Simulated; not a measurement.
{"formula": "Rb2MnCrS4", "space_group": "Fddd", "property": "relaxed structure and formation energy", "method": {"name": "r²SCAN+rVV10", "program": "dft"}, "notes": ["A learned potential took the relaxation's first steps, and DFT finished it. No distortion of lower symmetry was looked for, except any that an order of spins or orbitals brings, so the crystal may be unstable against one.", "The hull is built from a list of measured and predicted phases of these elements, in the same method. Most of those were relaxed by a learned potential and then loosely by DFT, which in a few left the potential's cell as it was.", "In our tests the cohesive energies of 22 transition metals missed by 0.4 eV per atom on average, and a compound carries its elements' errors in proportion.", "Our list of phases has no other structure of this formula, so none was compared.", "Its gap is called direct or indirect in the zone of the magnetic cell, which is twice as large as the crystal's primitive cell and folds its bands.", "Without a U, the gap in r²SCAN+rVV10 of a compound with moments on an open d shell can be several times too narrow.", "r²SCAN+rVV10 can choose the wrong magnetic order, or give one to a crystal that really has none."], "caution": "Some of these results are doubtful; see the notes after them.", "structure": {"origin_choice": 2, "cell": {"a": 5.649, "b": 13.296, "c": 23.068}, "sites": [["Rb", "16g", 0.125, 0.125, 0.446], ["Mn", "8a", 0.125, 0.125, 0.125], ["Cr", "8b", 0.125, 0.125, 0.625], ["S", "32h", 0.1002, 0.2795, 0.9287]], "relaxed_in": "r²SCAN+rVV10", "before_relaxation": {"source": "a calculated one from the Alexandria database", "space_group": "Fddd", "origin_choice": 2, "cell": {"a": 5.493, "b": 13.35, "c": 24.062}, "sites": [["Rb", "16g", 0.125, 0.125, 0.4488], ["Mn", "8a", 0.125, 0.125, 0.125], ["Cr", "8b", 0.125, 0.125, 0.625], ["S", "32h", 0.1168, 0.2832, 0.9257]]}}, "values": {"formation_energy_eV_per_atom": -1.175, "energy_above_hull_meV_per_atom": 49, "cohesive_energy_eV_per_atom": 3.82, "band_gap_eV": 0.74, "gap_is_direct": false, "least_direct_gap_eV": 0.76, "density_g_per_cm3": 3.11, "volume_Å3_per_atom": 27.07, "magnetic_order": "antiferromagnetic", "kind_of_order_is_decided_in_this_method": false, "net_moment_μB_per_formula_unit": 0.0, "dimensions_of_bonding": 3, "is_polar": false, "nearest_neighbours_Å": {"Cr–S": 2.18, "Mn–S": 2.36, "Rb–S": 3.4}, "neighbours": {"Rb": "8 S (4 at 3.40, 2 at 3.54 and 2 at 3.63 Å)", "Mn": "4 S at 2.36 Å and 2 Cr at 2.82 Å [MnS₄ tetrahedron, angles 98 to 117°]", "Cr": "4 S at 2.18 Å and 2 Mn at 2.82 Å [CrS₄ tetrahedron]", "S": "1 Cr at 2.18 Å, 1 Mn at 2.36 Å (Cr–S–Mn 77°) and 4 Rb (2 at 3.40, 1 at 3.54 and 1 at 3.63 Å)"}, "shortest_distances_of_other_pairs_Å": {"Rb–Mn": 3.97, "Rb–Cr": 3.97}, "lowest_mixture_of_other_formulas": [{"formula": "RbCrS2", "space_group": "R-3m", "share_of_atoms": 0.375, "formation_energy_eV_per_atom": -1.242, "structure_is_by_analogy": true}, {"formula": "Rb2Mn3S4", "space_group": "Ibam", "share_of_atoms": 0.375, "formation_energy_eV_per_atom": -1.315, "structure_is_from": "the Materials Project"}, {"formula": "Rb2S3", "space_group": "Cmc2_1", "share_of_atoms": 0.156, "formation_energy_eV_per_atom": -0.976, "structure_is_from": "the Materials Project"}, {"formula": "RbCr3S5", "space_group": "C2/m", "share_of_atoms": 0.094, "formation_energy_eV_per_atom": -1.196, "structure_is_from": "the Materials Project"}], "energy_above_that_mixture_meV_per_atom": 49}, "notes_on_the_results": {"notes": ["Through its 4 S, Mn shares edges with 2 Cr. Through its 4 S, Cr shares edges with 2 Mn. That count leaves out Rb.", "The formation energy is relative to bcc Rb, antiferromagnetic δ-Mn (lower in r²SCAN+rVV10 than its usual form), antiferromagnetic bcc Cr and orthorhombic S₈.", "The relaxed crystal is itself among the listed phases, one from Alexandria.", "The magnetic order is undecided, since the lowest states are too close to rank with confidence."], "on_the_method": {"known_error": "On compounds with a large volume per atom in our tests, it missed measured formation enthalpies by 0.06 eV per atom and volumes by 1.7% on average. Its competing phases and elements may have used any of our builds. Put on one zero, their energies agreed within 0.13 meV per atom in nine of ten, but about one magnetic run in fifty ended in another state."}}, "run_times": {"relaxation_and_ground_state": ["The learned potential PET-OMat, first guess at the structure, which DFT may not use (16 atoms): 10 s on 4 vCPUs (AMD EPYC).", "r²SCAN+rVV10 single point (16 atoms, 20 k-points, spin-polarised): 22 s on 4 vCPUs (Intel Xeon).", "r²SCAN+rVV10 single point, 26 runs (spin-polarised): from 8 s (16 atoms, 48 k-points, light settings) to 2.0 min (32 atoms, 80 k-points, light settings) on 16 vCPUs, summing to 14 min.", "r²SCAN+rVV10 relaxation, 6 runs (spin-polarised): from 29 s to 81 s (both of those: 16 atoms, 120 k-points, 5 steps) on 16 vCPUs, summing to 5.3 min.", "r²SCAN+rVV10 single point, 3 runs (16 atoms, spin-polarised): from 70 s (48 k-points, light settings) to 4.8 min (120 k-points) on 16 vCPUs, summing to 8.5 min.", "r²SCAN+rVV10 single point with band energies, 2 runs (32 atoms, 60 k-points, spin-polarised): 94 s (bands at 75 k-points) and 97 s (bands at 39 k-points) on 16 vCPUs (Intel Xeon).", "Together these used 8.3 vCPU-hours."]}}